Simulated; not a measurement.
{"formula": "FeO", "space_group": "P2_1/m", "property": "the elastic constants, and the bulk, shear and Young's moduli", "method": {"name": "small strains, starting from the crystal as relaxed in RPBE", "program": "our DFT code", "run_in": "RPBE", "as_run": ["Our DFT code strained the relaxed crystal, in RPBE."], "in_general": "The cell is strained slightly along each independent direction, its atoms are relaxed, and the elastic constants are read from the stresses, in the ground state's own method and magnetic order. The moduli are Hill's means for a dense polycrystal at 0 K. They say how a perfect crystal gives at first, and nothing of when it yields or breaks. Our DFT code, VASP or ABINIT gives the forces and stresses, and our own scripts fit the constants to them. Outside our DFT code they also relax the atoms, and they correct VASP's stress for its cutoff.", "caveats": ["The ground state's runs didn't search the filling of the open d or f shell, so a state of lower energy, perhaps with a gap, may have been missed.", "Real wüstite lacks some of its Fe. This is ideal FeO, starting from the slightly rhombohedral cell that was measured at 10 K."]}, "notes": ["Our DFT code strained the relaxed crystal, in RPBE."], "caution": "Some of these results are doubtful; see the notes after them.", "values": {"bulk_modulus_in_GPa": null, "shear_modulus_in_GPa": null, "Young's_modulus_in_GPa": null}, "structure": {"cell": {"a": 3.06, "b": 2.99, "c": 4.453, "beta": 95.54}, "sites": [["Fe", "2e", 0.2032, 0.25, 0.2136], ["O", "2e", 0.281, 0.25, 0.7275]], "relaxed_in": "RPBE", "starting_structure": "a measured one from the Crystallography Open Database"}, "notes_on_the_results": {"notes": ["Stiffness: no reliable result. A strained cell lies 2.9 meV per atom lower than it would if its stress were linear in the strain, so the stresses give no reliable elastic constants. That can happen where a strain lets an open shell's orbitals or spins settle into another state, or where the crystal is near an instability.", "A linear fit to the stresses all the same gives, in GPa, C₁₁ = 259, C₁₂ = 123, C₁₃ = 116, C₂₂ = 264, C₂₃ = 97.7, C₃₃ = 202, C₄₄ = −73.9, C₅₅ = 59.8, C₆₆ = 26.6, C₁₅ = 0.3, C₂₅ = −16.0, C₃₅ = −6.4, C₄₆ = 57.9 (atoms relaxed under strains of about 2%, x along a and y in the plane of a and b). By those the crystal would be mechanically unstable. These numbers may be far off, and don't count as results."]}, "run_times": {"this_calculation": ["Our DFT code, RPBE relaxation in a fixed cell for the elastic constants, 9 runs (8 atoms, 3,696 k-points, spin-polarised): from 42 s (2 steps) to 12 min (8 steps) on 16 vCPUs, summing to 38 min.", "Our DFT code, RPBE single point for the elastic constants (8 atoms, 3,696 k-points, spin-polarised): 73 s on 16 vCPUs (Intel Xeon).", "Together these used 10 vCPU-hours."]}}